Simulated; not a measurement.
{"formula": "Tl4Sb2S5", "space_group": "Cm", "property": "spin–orbit splittings at the band edges", "method": {"name": "r²SCAN with spin–orbit coupling", "program": "dft", "known_error": "In our tests on 11 semiconductors with no atom heavier than tellurium, r²SCAN's split-off energies were typically 5% under the measured ones (in Carrier and Wei, arXiv:cond-mat/0403409), while its gaps are usually too narrow, and its spin splittings have had only one test against measurement (Sakano et al., arXiv:1205.3005)."}, "notes": ["The bands, and so the gap, were made self-consistent with spin–orbit coupling, with no atom moved.", "Coordinates of k are in the reciprocal axes of the conventional cell.", "The remaining notes are on the crystal's structure and ground state.", "Without spin–orbit coupling, a narrow gap in r²SCAN+rVV10 of a compound of Sb, Te, Hg or Tl can be too wide as well as too narrow."], "structure": {"cell": {"a": 9.893, "b": 7.46, "c": 8.921, "beta": 109.28}, "sites": [["Tl", "2a", 0, 0, 0], ["Tl", "2a", 0.0071, 0, 0.5658], ["Tl", "2a", 0.2616, 0, 0.387], ["Tl", "2a", 0.5873, 0, 0.6754], ["Sb", "2a", 0.3466, 0, 0.9195], ["Sb", "2a", 0.6254, 0, 0.3034], ["S", "2a", 0.6152, 0, 0.0216], ["S", "4b", 0.3256, 0.2436, 0.732], ["S", "4b", 0.4602, 0.2464, 0.2764]], "relaxed_in": "r²SCAN+rVV10", "starting_structure": "a calculated one from the Alexandria database"}, "values": {"r²SCAN_gap_without_the_coupling_eV": 1.08, "r²SCAN_gap_with_the_coupling_eV": 0.98, "valence_top_at": "near k = (0.83, 0, −0.25)", "conduction_bottom_at": "near k = (0, 0, 0.04)", "valence_spin_splitting_meV": 2, "conduction_spin_splitting_meV": 29, "conduction_spin_splitting_coefficient_α_eV_Å": 0.49}, "ground_state": {"method": "r²SCAN+rVV10", "program": "dft", "energy_above_hull_meV_per_atom": 43, "magnetic_order": "none"}, "notes_on_the_results": {"notes": ["Without the coupling, neither edge is a threefold level that lies clear of the other bands, so no split-off energy is given.", "Spins at the valence edge: the band's two branches lie 1.6 meV apart. The edge lies 0.183 Å⁻¹ from the zone-boundary point k = (1, 0, −0.5), where time reversal makes them meet, and 91 meV higher than the band there. That is more than the splitting, so the edge has been moved by something else, and no linear coefficient describes it. Close to that point the band's branches part by 2αk, with α of 0.12 eV Å along [0 1 0], 0.10 roughly along [2 0 1], and next to nothing at right angles to both, which doesn't count as the edge's.", "Spins at the conduction edge: the band's two branches lie 29 meV apart. The edge lies 0.031 Å⁻¹ from Γ, where time reversal makes them meet, and 8.8 meV lower than the band there. Near Γ they part by 2αk, with a linear coefficient α of 0.49 eV Å along [0 0 1], 0.31 along [0 1 0], and next to nothing at right angles to both. The spins mix Rashba's pattern with Dresselhaus's. Their component along any one axis makes up at most 74% of their squared length, with each direction of k weighted by its splitting squared. Rashba's pattern makes up 33% of the spins' squared length, with the same weights."]}, "run_times": {"this_property": ["r²SCAN single point, 2 runs (11 atoms): 13 s (36 k-points) and 37 s (147 k-points) on 4 vCPUs (Intel Xeon).", "r²SCAN single point with band energies (11 atoms, 36 k-points, bands at 76 k-points): 19 s on 16 vCPUs (Intel Xeon).", "r²SCAN single point with band energies, 3 runs (11 atoms, 36 k-points): from 23 s (bands at 15 k-points) to 32 s (bands at 27 k-points) on 4 vCPUs (Intel Xeon), summing to 81 s.", "r²SCAN+SOC single point with band energies (11 atoms, 36 k-points, with a search for the band edges over many further k-points): 62 s on 16 vCPUs (Intel Xeon).", "Together these used 30 vCPU-minutes."]}}